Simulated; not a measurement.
{"material": "amorphous Fe₇₉B₁₅C₆", "nominal_atomic_percent": {"B": 15.0, "C": 6.0, "Fe": 79.0}, "how_its_cells_were_made": "The learned potential PET-OMat-S 1.0 cooled 4 melts of about 100 atoms (starting temperature 2400 to 2600 K) at 67 to 72 K/ps, with its pressure corrected to DFT's, to 45% of their starting temperature, and then to 300 K in a few ps. VASP, in r²SCAN at one k-point, with collinear spin from a ferromagnetic start, then relaxed each glass's atoms and volume at 0 K. So fast a quench leaves more disorder than a real glass has, and the composition may really crystallise or unmix.", "cell": "Number 1 of 4. One cell's values scatter about the glass's.", "atoms_in_the_cell": {"B": 16, "C": 6, "Fe": 82}, "structure": {"method": "A learned potential's quench, relaxed in r²SCAN by VASP.", "cubic_cell_side_angstrom": 10.288, "positions_angstrom": {"B": [[0.34, 5.9, 5.46], [3.72, 6.93, 1.41], [7.77, 2.26, 2.79], [6.7, 8.87, 1.22], [4.72, 1.71, 3.16], [8.11, 4.37, 8.39], [0.77, 8.74, 0.64], [6.34, 6.33, 6.06], [1.61, 3.64, 2.4], [5.64, 3.18, 6.12], [5.43, 5.96, 9.26], [6.6, 9.81, 8.12], [3.96, 5.98, 10.17], [7.04, 10.21, 4.52], [3.93, 8.46, 7.08], [5.12, 2.05, 10.16]], "C": [[9.4, 8.93, 3.27], [1.84, 6.55, 7.97], [3.26, 6.32, 4.69], [1.22, 1.74, 9.83], [9.07, 7.21, 8.72], [0.94, 5.59, 0.3]], "Fe": [[8.84, 9.14, 1.22], [0.76, 0.67, 8.29], [7.98, 6.27, 7.36], [9.38, 4.95, 4.12], [8.77, 2.59, 4.68], [7.54, 8.42, 9.56], [4.32, 1.67, 5.4], [9.02, 9.73, 5.03], [2.16, 10.09, 9.98], [5.26, 9.89, 6.5], [8.53, 8.79, 7.32], [0.07, 5.07, 1.96], [7.46, 8.63, 3.26], [2.14, 8.59, 8.03], [7.41, 5.96, 9.58], [10.17, 8.85, 9.1], [6.49, 6.26, 3.88], [8.88, 0.58, 2.98], [6.38, 0.32, 10.18], [5.01, 9.87, 4.04], [0.76, 3.49, 5.01], [2.21, 7.28, 9.97], [2.86, 9.58, 5.48], [10.24, 0.59, 0.47], [3.18, 0.52, 7.54], [7.17, 4.5, 5.36], [1.67, 5.5, 3.88], [6.51, 1.93, 4.45], [0.9, 3.47, 0.33], [9.79, 1.59, 6.57], [9.89, 2.78, 2.43], [1.44, 7.14, 1.95], [5.54, 5.28, 1.27], [3.16, 1.99, 9.51], [2.93, 8.0, 3.64], [2.91, 0.52, 3.38], [6.91, 3.03, 9.51], [4.47, 9.45, 9.02], [7.63, 4.3, 2.76], [7.59, 2.8, 7.09], [0.13, 7.03, 7.18], [4.12, 5.75, 3.18], [10.07, 5.26, 8.88], [6.01, 4.72, 7.64], [7.45, 6.85, 1.48], [0.59, 7.94, 4.5], [8.21, 1.73, 0.83], [2.33, 7.18, 6.07], [5.3, 7.68, 0.12], [1.81, 1.6, 1.59], [7.47, 0.58, 6.43], [4.49, 5.1, 5.69], [9.31, 7.04, 2.88], [5.58, 1.64, 8.0], [2.01, 1.74, 5.97], [2.64, 5.15, 1.31], [9.48, 4.38, 6.66], [1.28, 2.99, 7.97], [0.61, 9.49, 6.44], [8.65, 6.87, 5.25], [8.52, 4.29, 0.54], [5.25, 7.95, 2.52], [2.88, 2.99, 3.89], [6.88, 8.4, 5.62], [0.82, 9.5, 2.58], [3.03, 8.96, 1.47], [9.39, 2.76, 8.93], [4.62, 4.0, 9.59], [5.92, 7.65, 7.82], [3.83, 6.39, 7.99], [2.33, 4.87, 9.17], [1.81, 4.94, 6.72], [4.7, 7.52, 5.37], [3.72, 3.34, 7.29], [4.35, 0.62, 1.23], [8.4, 0.6, 8.78], [6.55, 0.42, 2.38], [6.07, 2.7, 1.62], [5.28, 3.8, 3.75], [9.75, 6.99, 0.33], [3.72, 3.07, 1.57], [0.66, 1.06, 4.18]]}}, "density": {"method": "The volume that VASP's r²SCAN gave after the learned potential's quench.", "known_error": "Against 31 measured amorphous metals it was 3% high on average, and its root-mean-square error in a change was 9%.", "g_per_cm3": 7.36}}